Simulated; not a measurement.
{"formula": "CaMg2ZnF8", "space_group": "Cmmm", "property": "band gap", "method": {"name": "HSE06, without phonons or spin–orbit coupling, but for the values that name the coupling", "program": "dft"}, "notes": ["Coordinates of k are in the reciprocal axes of the conventional cell."], "values": {"band_gap_eV": 8.17, "gap_type": "indirect", "valence_top_at": "zone-boundary point k = (0.5, 0.5, 0)", "conduction_bottom_at": "Γ", "least_direct_gap_eV": 8.41, "least_direct_gap_at": "Γ", "band_gap_with_spin_orbit_eV": 8.16}, "structure": {"cell": {"a": 6.734, "b": 6.839, "c": 6.356}, "sites": [["Ca", "2a", 0, 0, 0], ["Mg", "4l", 0, 0.5, 0.2587], ["Zn", "2d", 0, 0, 0.5], ["F", "4i", 0, 0.3228, 0], ["F", "4j", 0, 0.3052, 0.5], ["F", "8o", 0.2081, 0, 0.2709]], "relaxed_in": "r²SCAN", "starting_structure": "a calculated one from the Alexandria database"}, "ground_state": {"method": "r²SCAN", "program": "dft", "energy_above_hull_meV_per_atom": 46, "band_gap_eV": 6.48, "magnetic_order": "none"}, "notes_on_the_results": {"notes": ["The gap with spin–orbit coupling is HSE06's, less the 0.01 eV that the coupling takes from the gap in r²SCAN on this structure."], "on_the_method": {"known_error": "In our tests on 19 halides to which it gave over 6 eV, HSE06 was 2 eV narrower than the measured gap on average."}}, "run_times": {"this_property": ["HSE06 single point with band energies (12 atoms, 32 k-points, bands at 1 k-point): 12 s on 16 vCPUs (AMD EPYC).", "r²SCAN+SOC single point with band energies (12 atoms, 72 k-points, with a search for the band edges over many further k-points): 10 s on 16 vCPUs (AMD EPYC).", "Together these used 5.9 vCPU-minutes.", "Of these, the runs added for a study of the band edges with spin–orbit coupling (methods run: r²SCAN+SOC) used 2.7 vCPU-minutes.", "A calculation may also rest on runs that weren't added for it."]}}